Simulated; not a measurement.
{"formula": "Nd(SO4)(OH)", "space_group": "P2_1/c", "property": "relaxed structure and formation energy", "method": {"name": "r²SCAN", "program": "our DFT code", "known_error": "On compounds of trivalent lanthanides with 4f in the core in our tests, it missed measured volumes by 1.5% and five formation enthalpies by 0.1 eV per atom on average. Its competing phases and elements may have used any of our builds. Put on one zero, their energies agreed within 0.13 meV per atom in nine of ten, but about one magnetic run in fifty ended in another state."}, "notes": ["The hull is built from a list of measured and predicted phases of these elements, in the same method. Most of those were relaxed by a learned potential and then loosely by DFT, which in a few left the potential's cell as it was.", "A label such as O1 counts that element's sites, in the structure's order.", "Our list of phases has no other structure of this formula, so none was compared.", "Nd is calculated as trivalent, with its 4f electrons held in the core, so their moment and levels are left out. Its PAW file is pslibrary's, regenerated with an added f projector that was set by agreement with VASP.", "Holding 4f in the core leaves false steps in formation energy from one lanthanide to the next. In our tests against measurement, and relative to La₂O₃, the sesquioxides in plain r²SCAN are bound too weakly by 0.4 eV for each Pr, 0.25 for Nd and 0.1 for Sm, and too strongly by up to 0.1 for Tb to Er and 0.2 for Tm. Gd's and Lu's, with 4f in the valence, are 0.15 and 0.2 too weak on that scale. The steps are smaller in alloys. The energy above the hull mostly cancels these steps. A frozen 4f shell overstates the lanthanides' contraction. In our r²SCAN tests against measured cells, insulators' volumes were typically 2% too large with Pr or Nd and 1 to 2% too small with Dy to Tm, against 0.5% too large with Y, La or Lu.", "The gap in r²SCAN is usually too narrow, but the 4f levels that are left out, above all Pr's and Tb's, can really lie inside a wide gap, and make the real one narrower still."], "values": {"formation_energy_eV_per_atom": -2.275, "energy_above_hull_meV_per_atom": 0, "band_gap_eV": 6.2, "gap_is_direct": false, "least_direct_gap_eV": 6.43, "density_g_per_cm3": 4.64, "volume_Å3_per_atom": 11.5, "magnetic_order_without_4f_moments": "none", "dimensions_of_bonding": 3, "is_polar": false, "nearest_neighbours_Å": {"H–O": 0.97, "S–O": 1.46, "Nd–O": 2.39}, "neighbours": {"Nd": "9 O at 2.39 to 2.76 Å [1 more O at 3.46 Å]", "H": "1 O at 0.97 Å, facing 1 O at 2.32 Å (O–H···O 157°)", "S": "4 O at 1.46 to 1.51 Å", "O1 and O5": "1 S at 1.48 to 1.51 Å and 2 Nd at 2.54 to 2.76 Å", "O2 and O4": "1 S at 1.46 to 1.47 Å and 1 Nd at 2.39 to 2.50 Å", "O3": "1 H at 0.97 Å and 3 Nd (1 at 2.44, 1 at 2.46 and 1 at 2.52 Å)"}, "shortest_distances_of_other_pairs_Å": {"Nd–Nd": 3.65}, "lowest_mixture_of_other_formulas": [{"formula": "Nd2(SO4)3", "space_group": "C2/c", "share_of_atoms": 0.398, "formation_energy_eV_per_atom": -2.309, "structure_is_from": "the Materials Project"}, {"formula": "Nd2(SO4)3·8H2O", "space_group": "C2/c", "share_of_atoms": 0.32, "formation_energy_eV_per_atom": -1.583, "structure_is_from": "the Materials Project"}, {"formula": "Nd2O2(SO4)", "space_group": "C2/c", "share_of_atoms": 0.281, "formation_energy_eV_per_atom": -2.906, "structure_is_by_analogy": true}], "energy_above_that_mixture_meV_per_atom": -30}, "measured": ["Measured at an unlisted temperature: a = 4.468 Å, b = 12.432 Å, c = 7.054 Å and β = 111.11° (Zhang and Lu, Acta Crystallographica E, 2008; COD 2218902). The relaxed volume is 0.7% larger. In the measured cell, the relaxed fractional coordinates put every atom but H within 0.04 Å of its measured place, and every H within 0.20 Å. A measured place of H is often rough, above all where it was found with X-rays, which hardly see H and put it too near the atom that it is bonded to.", "Measured: volume 11.39 Å³/atom (90 K, diffraction).", "Measured: volume 11.42 Å³/atom (293 K, diffraction)."], "structure": {"cell": {"a": 4.491, "b": 12.491, "c": 7.043, "beta": 111.34}, "sites": [["Nd", "4e", 0.1642, 0.0644, 0.3019], ["H", "4e", 0.2101, 0.6543, 0.9742], ["S", "4e", 0.4052, 0.1455, 0.8869], ["O", "4e", 0.198, 0.0687, 0.9488], ["O", "4e", 0.2278, 0.2455, 0.8185], ["O", "4e", 0.2363, 0.5852, 0.0413], ["O", "4e", 0.3014, 0.6654, 0.4386], ["O", "4e", 0.4717, 0.0963, 0.7157]], "relaxed_in": "r²SCAN", "before_relaxation": {"source": "a measured one from the Crystallography Open Database", "space_group": "P2_1/c", "cell": {"a": 4.468, "b": 12.432, "c": 7.054, "beta": 111.11}, "sites": [["Nd", "4e", 0.1602, 0.0643, 0.3014], ["H", "4e", 0.202, 0.648, 0.997], ["S", "4e", 0.4038, 0.146, 0.889], ["O", "4e", 0.1935, 0.0705, 0.9498], ["O", "4e", 0.2277, 0.2461, 0.82], ["O", "4e", 0.2357, 0.5847, 0.0385], ["O", "4e", 0.3044, 0.6657, 0.4372], ["O", "4e", 0.4711, 0.096, 0.7196]]}}, "notes_on_the_results": {"notes": ["DFT reaches this structure both by itself and after a learned potential has taken the relaxation's first steps. No distortion of lower symmetry was looked for, except any that an order of spins or orbitals brings, so the crystal may be unstable against one.", "Through its 9 O, Nd shares a face with 1 Nd, edges with 2 Nd, and corners with 2 Nd and 6 S. Through its 4 O, S shares corners with 6 Nd.", "The formation energy is relative to double hcp Nd, H₂ molecules, orthorhombic S₈ and O₂ molecules.", "The relaxed crystal is itself among the listed phases, one from the Materials Project, and the Materials Project or the COD lists a sample in its space group.", "No moments survive from a start with parallel spins.", "The band gap is indirect, from the zone-boundary point k = (0.5, 0.5, −0.5) to Γ. The least direct gap lies at Γ. Here k is in the reciprocal axes of the conventional cell."]}, "run_times": {"relaxation_and_ground_state": ["The learned potential PET-OMat, first guess at the structure, which DFT may not use (32 atoms): 16 s on 4 vCPUs (AMD EPYC).", "Our DFT code, r²SCAN single point, 3 runs (32 atoms): from 12 s to 13 s (both of those: 24 k-points, spin-polarised) on 16 vCPUs (AMD EPYC), summing to 37 s.", "Our DFT code, r²SCAN relaxation, 2 runs (32 atoms, 24 k-points, 7 steps): 15 to 18 s each on 16 vCPUs (AMD EPYC).", "Our DFT code, r²SCAN single point with band energies, 3 runs (32 atoms, 24 k-points): from 10 s (bands at 20 k-points) to 16 s (bands at 78 k-points) on 16 vCPUs (AMD EPYC), summing to 36 s.", "Together these used 29 vCPU-minutes."]}}